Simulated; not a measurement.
{"formula": "Nb2Mn3Ni", "space_group": "P6_3/mmc", "property": "surface energy and work function", "of": {"face": "(1 0 -1 0)", "termination": "Mn, with 2 Nb at 0.11 Å beneath it as cut"}, "method": {"name": "r²SCAN on a slab", "program": "dft", "known_error": "In our r²SCAN tests on four faces of Fe and Ni, work functions were 0.25 to 1.0 eV too low, and Fe's mean surface energy matched measurement; other magnets' are untested."}, "notes": ["The slab was started in the crystal's magnetic order, and no other was tried at the face.", "The surface stress is rough: in our test on one face of a metal, it went from 0.8 to 1.9 N/m with the mesh and the thickness.", "The moments are sizes, for each element's outermost atoms, however deep those lie. Each is within a sphere whose radius is about 0.4 of its atom's shortest bond, so a change in that bond at the face changes the value by that alone.", "The cut breaks 30.0 Nb–Mn (2.88 to 2.90 Å), 10.0 Mn–Mn (2.39 Å), 10.0 Nb–Nb (3.15 Å) and 10.0 Nb–Ni (2.97 Å) bonds per nm², for the two new faces together.", "The slab is bare and stoichiometric. A learned potential (PET-OMat) chose its cut and starting positions, from which r²SCAN relaxed it. A reconstruction may have been missed, and no other thickness was tried.", "The remaining notes are on the crystal's structure and ground state.", "r²SCAN can give a metal moments that are too large, or that the real one lacks, and can choose the wrong order."], "caution": "The crystal's structure or ground state is in some doubt; see the notes after the results.", "structure": {"cell": {"a": 4.987, "c": 7.927}, "sites": [["Nb", "4f", "1/3", "2/3", 0.0658], ["Mn", "6h", 0.8293, 0.6586, 0.25], ["Ni", "2a", 0, 0, 0]], "relaxed_in": "r²SCAN", "starting_structure": "a calculated one from the Alexandria database", "slab": {"atoms": 48, "thickness_A": 17.1, "surface_cell": {"a": 5.05, "b": 7.93, "gamma": 90.0}}}, "values": {"surface_energy_J_per_m2": 2.16, "work_function_eV": 4.01, "tensile_surface_stress_averaged_over_directions_N_per_m": 0.0, "outer_atoms_move_out_from_slab_middle_A": {"Mn": 0.15}, "moment_within_spheres_of_topmost_atoms_μB": {"Mn": 3.98, "Ni": 0.74}, "their_moment_within_spheres_in_the_crystal_μB": {"Mn": 2.99, "Ni": 0.72}}, "ground_state": {"method": "r²SCAN", "program": "dft", "energy_above_hull_meV_per_atom": 31, "magnetic_order": "antiferromagnetic"}, "notes_on_the_results": {"notes": ["The remaining notes are on the crystal's structure and ground state.", "In its magnetic order, a distortion strains the crystal by up to 1.3% and shifts atoms by up to 0.08 Å, which is averaged out in the structure that is given."]}, "run_times": {"this_property": ["The learned potential PET-OMat, first guess at the structure, which DFT may not use (24 atoms): 11 s on 4 vCPUs (AMD EPYC).", "The learned potential PET-OMat, screening and relaxations of candidate slabs, 3 runs (at most 96 atoms): from 60 s (1 face) to 3.0 min (7 faces) on 16 vCPUs (AMD EPYC), summing to 5.0 min.", "r²SCAN relaxation in a fixed cell, 5 runs (spin-polarised, cell with vacuum): from 2.2 min (48 atoms, 40 k-points, 6 steps) to 24 min (72 atoms, 16 k-points, 7 steps) on 16 vCPUs, summing to 51 min.", "r²SCAN single point, 2 runs (spin-polarised): 2.2 min (24 atoms, 616 k-points) and 12 min (48 atoms, 77 k-points, cell with vacuum) on 4 vCPUs.", "r²SCAN single point, 3 runs (spin-polarised): from 3.2 min (24 atoms, 648 k-points) to 22 min (72 atoms, 36 k-points, cell with vacuum) on 16 vCPUs (Intel Xeon), summing to 31 min.", "r²SCAN single point, 3 runs (spin-polarised): from 5 s (24 atoms, 693 k-points) to 17 s (72 atoms, 36 k-points, cell with vacuum) on one H100 GPU, summing to 32 s.", "Together these used 24 vCPU-hours and 32 s of an H100.", "These runs were for 5 cuts of its faces together."]}}